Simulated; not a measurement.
{"material": "amorphous SiO₂/largely crystalline HfO₂ with an oxide layer of 50% Tm and 50% Zr", "family": "dipole layers between amorphous silica and largely crystalline hafnia", "design": {"dopant": "Tm", "codopant": "Zr", "share": 50}, "added_cations_1e14_per_cm2": {"Tm": 3.63, "Zr": 3.63}, "method": "Learned potentials made this structure. NEP89 quenched the two films, and PET-MAD relaxed them, and then, with every mass set to 25 u, melted the middle of the stack at 5000 K, held it at 3200 K for 4.5 ps, cooled it to 1400 K in 9 ps and then to 100 K, and relaxed it. r²SCAN in our DFT code at 500 eV (PAW, Γ point, dipole correction) then relaxed it for up to 12 steps, towards 0.12 eV/Å. Atoms tagged 0 stayed where the potentials put them, and those tagged 2 moved as one body. The undoped stacks' and crystalline oxides' values were calculated beforehand in our DFT code, with the same PAW files. A threshold shift is the vacuum step of a blank, which is the same stack with a layer of HfO₂, less this stack's. The learned potential is poor for open 4f shells, so it melted Lu in place of Tm, and only the DFT relaxation tells the two apart. There Tm is trivalent, with its 4f electrons held in the core, so their levels are left out of the gap.", "check_against_measurements": "This method missed its check: for six elements, differences between mean shifts were 0.32 V off, where 0.25 was allowed and predicting no change gives 0.44. That supports a large change's direction, and not its size. The other quantities are unchecked. No measured shift was compared for Tm. No measured shift was compared for Zr.", "limits": "There is no silicon channel, gate metal or fixed charge, and the layer was put at the interface by hand. The potentials have no explicit long-range electrostatics. PET-MAD's energies favour large dipoles more than r²SCAN's do, so it probably exaggerates differences between layers. The slab's free faces can set its gap. The melt's height is fixed by an assumed volume for each oxide, which the added thickness mostly repeats.", "note": "This is one small glass. Its step scatters from glass to glass by 0.6 to 1.2 V, depending on the layer, so only the mean of many is a prediction. A state's shares are as our DFT code divides it among the atoms, and another division would give other shares.", "caution": "Some of these results are doubtful; see the notes after them.", "zero_of_the_shifts": "The blank only adds HfO₂ to HfO₂, which should shift nothing, yet its vacuum step lies 0.26 ± 0.05 V from that of the stack with no layer, for an unknown cause. So the zero of these shifts is unsure by about that much, and those from the blank were mostly more negative than the measured ones. This layer's mean shift is negative from the blank and positive from the stack with no layer, so the calculation doesn't show which way it moves a threshold.", "threshold_shift_of_all_cells_V": {"mean": -0.135, "standard_error": 0.071, "cells": 128, "mean_from_the_stack_with_no_layer": 0.13}, "r2SCAN": {"vacuum_step_hafnia_less_silica_eV": -1.096, "slab_gap_eV": 3.603, "highest_filled_state_shares": {"O": 0.96, "Si": 0.0, "Hf": 0.01, "Zr": 0.01, "Tm": 0.02}, "lowest_empty_state_shares": {"O": 0.4, "Si": 0.01, "Hf": 0.11, "Zr": 0.47, "Tm": 0.01}, "threshold_shift_V": -0.496, "largest_force_left_eV_per_angstrom": 0.114, "dopants": {"Tm": {"effective_coordination_number": 5.44, "oxygen_bond_angstrom": 2.21, "share_of_its_oxygens_on_Si": 0.32, "share_of_its_oxygens_on_Hf": 0.47}, "Zr": {"effective_coordination_number": 4.99, "oxygen_bond_angstrom": 2.054, "share_of_its_oxygens_on_Si": 0.3, "share_of_its_oxygens_on_Hf": 0.45}}, "Si_O_Si_bridges": 45, "oxygens_on_one_Si": 6, "O_O_bonds": 0}, "structure_from_the_learned_potentials": {"cell_angstrom": [10.5, 10.5, 29.0], "elements": "O O O Si O Si O Si O O O Si Si O Si O Si O O Si O O O Si Si O O O Si Si O Si O Si O Si O Si O Si O O Si O Si O O O O Si O O O O O O O O O O Si O Si O Si O O O O O Si O O O O O Hf O Hf Hf Hf Hf O O O O Hf O O Hf O O Hf O O Hf O O Hf O O O Hf O O O O Hf O Hf Hf O O O Hf O Hf O Hf O Hf O O Hf O O O O O O O O O O Hf Hf O Hf O Hf O O Hf O Zr Zr O O O O O O Zr Zr O O O O O Tm O Tm O Tm Tm O", "tags": "0001011001011100000101101101110001101010100110110100101011000011010100011111211122112121222222122211211121212212221112121112222121121121221221121111111111111111111111", "positions_angstrom": [[5.747, 2.725, 7.57], [1.735, 3.892, 5.602], [0.318, 4.396, 7.748], [6.107, 3.323, 8.989], [6.294, 5.914, 7.43], [3.623, 4.366, 10.313], [10.327, 4.506, 10.306], [0.259, 4.372, 6.121], [9.318, 0.576, 5.34], [6.019, 7.2, 11.978], [5.131, 6.697, 5.334], [9.486, 8.93, 11.396], [0.9, 4.911, 9.144], [9.823, 2.615, 12.095], [8.843, 1.992, 6.0], [10.344, 5.91, 5.717], [7.461, 5.685, 8.532], [9.013, 8.357, 5.98], [1.593, 8.544, 7.704], [6.271, 8.73, 11.298], [6.5, 4.325, 5.379], [5.462, 8.866, 9.899], [9.35, 6.362, 14.813], [5.953, 2.95, 5.981], [1.346, 8.099, 9.261], [5.62, 9.57, 12.515], [3.918, 0.04, 8.567], [9.835, 7.796, 12.525], [9.424, 6.398, 13.204], [4.13, 8.934, 8.966], [9.634, 3.344, 5.51], [9.035, 6.769, 6.182], [1.346, 0.962, 8.372], [0.148, 3.971, 11.796], [6.197, 4.446, 11.734], [6.416, 5.857, 5.801], [0.091, 8.701, 10.165], [2.049, 9.017, 6.221], [6.299, 2.285, 10.216], [10.226, 0.905, 8.403], [7.266, 6.307, 10.006], [4.352, 7.884, 7.673], [3.193, 3.701, 6.33], [1.122, 6.503, 9.216], [6.864, 5.88, 11.521], [0.735, 9.336, 5.364], [2.822, 8.479, 9.86], [3.441, 5.652, 11.224], [9.304, 1.963, 7.569], [5.739, 2.884, 11.628], [8.743, 6.346, 7.754], [9.842, 10.011, 7.676], [1.696, 3.77, 12.098], [4.4, 3.028, 5.416], [7.89, 8.852, 11.01], [3.531, 5.275, 6.811], [4.915, 4.391, 9.325], [2.291, 4.136, 9.429], [7.236, 1.981, 5.665], [2.794, 10.474, 6.329], [9.833, 9.723, 6.076], [7.792, 6.409, 5.226], [10.438, 1.161, 11.521], [9.671, 10.358, 12.133], [3.943, 6.858, 6.437], [9.917, 1.117, 9.963], [7.516, 4.09, 8.849], [7.536, 2.799, 18.205], [2.828, 7.73, 5.623], [3.059, 2.506, 7.452], [2.815, 0.906, 7.681], [5.906, 2.001, 12.906], [2.261, 0.197, 19.976], [7.632, 0.009, 17.925], [5.319, 3.62, 16.361], [9.462, 8.152, 16.65], [0.484, 5.572, 23.343], [2.575, 3.454, 16.424], [0.455, 1.331, 19.663], [2.308, 9.346, 18.492], [2.235, 8.237, 22.238], [7.483, 5.573, 23.343], [2.232, 8.017, 20.127], [1.865, 6.145, 15.165], [7.484, 6.825, 21.76], [9.232, 8.022, 19.821], [9.233, 8.236, 22.241], [5.62, 0.198, 19.408], [7.482, 4.101, 21.956], [5.73, 2.986, 22.245], [0.482, 9.352, 21.956], [9.232, 4.425, 23.77], [7.485, 0.321, 23.349], [7.481, 1.575, 21.768], [5.796, 2.686, 20.11], [0.483, 0.32, 23.35], [5.738, 9.674, 23.771], [2.233, 4.423, 23.773], [4.043, 1.98, 16.376], [2.186, 2.72, 20.091], [7.486, 9.354, 21.952], [5.745, 5.469, 19.708], [4.057, 6.754, 19.567], [5.817, 0.918, 16.389], [5.728, 1.617, 23.722], [4.064, 8.305, 18.206], [2.231, 6.865, 23.711], [7.362, 6.754, 19.536], [5.733, 6.868, 23.713], [3.982, 5.573, 23.341], [5.844, 3.99, 18.314], [3.98, 4.1, 21.953], [9.231, 9.672, 23.774], [9.235, 1.615, 23.722], [0.545, 6.622, 19.639], [0.409, 2.804, 18.235], [5.612, 9.706, 17.506], [2.23, 1.613, 23.724], [9.188, 9.363, 18.263], [5.73, 4.427, 23.767], [3.987, 1.35, 19.728], [3.52, 4.262, 13.854], [5.745, 7.891, 20.188], [2.231, 2.983, 22.248], [0.483, 6.824, 21.758], [3.983, 6.826, 21.758], [2.236, 9.671, 23.769], [0.497, 10.344, 18.103], [9.236, 6.866, 23.715], [9.214, 0.26, 19.887], [9.267, 5.514, 19.881], [0.483, 1.573, 21.766], [3.571, 0.368, 17.722], [7.019, 8.042, 17.89], [9.231, 2.985, 22.247], [2.207, 3.937, 18.372], [3.98, 1.574, 21.766], [5.736, 8.237, 22.239], [2.158, 5.476, 19.758], [3.985, 0.32, 23.349], [3.988, 9.353, 21.955], [9.22, 2.743, 20.147], [7.44, 1.295, 19.594], [0.483, 4.1, 21.956], [0.399, 6.696, 16.304], [9.192, 4.021, 18.56], [5.685, 6.397, 15.189], [4.031, 2.841, 18.408], [7.067, 8.794, 14.682], [1.151, 7.714, 17.92], [0.299, 5.298, 17.759], [7.581, 5.36, 17.873], [2.455, 5.652, 13.033], [5.146, 7.972, 14.089], [4.092, 3.027, 11.254], [3.408, 7.324, 13.403], [4.732, 9.195, 15.6], [8.106, 5.809, 12.535], [0.086, 5.314, 12.808], [7.567, 7.219, 15.946], [3.893, 5.411, 17.939], [2.946, 2.228, 12.903], [1.481, 1.091, 11.899], [5.912, 0.37, 14.32], [3.949, 5.186, 15.769], [3.817, 1.244, 14.558]]}, "structure_after_r2SCAN": {"cell_angstrom": [10.5, 10.5, 29.0], "elements": "O O O Si O Si O Si O O O Si Si O Si O Si O O Si O O O Si Si O O O Si Si O Si O Si O Si O Si O Si O O Si O Si O O O O Si O O O O O O O O O O Si O Si O Si O O O O O Si O O O O O Hf O Hf Hf Hf Hf O O O O Hf O O Hf O O Hf O O Hf O O Hf O O O Hf O O O O Hf O Hf Hf O O O Hf O Hf O Hf O Hf O O Hf O O O O O O O O O O Hf Hf O Hf O Hf O O Hf O Zr Zr O O O O O O Zr Zr O O O O O Tm O Tm O Tm Tm O", "tags": "0001011001011100000101101101110001101010100110110100101011000011010100011111211122112121222222122211211121212212221112121112222121121121221221121111111111111111111111", "positions_angstrom": [[5.747, 2.725, 7.57], [1.735, 3.892, 5.602], [0.318, 4.396, 7.748], [6.103, 3.336, 8.981], [6.294, 5.914, 7.43], [3.615, 4.404, 10.27], [10.328, 4.491, 10.304], [0.259, 4.372, 6.121], [9.318, 0.576, 5.34], [6.021, 7.188, 11.986], [5.131, 6.697, 5.334], [9.483, 8.914, 11.393], [0.889, 4.917, 9.142], [9.832, 2.59, 12.105], [8.843, 1.992, 6.0], [10.344, 5.91, 5.717], [7.461, 5.685, 8.532], [9.013, 8.357, 5.98], [1.593, 8.544, 7.704], [6.264, 8.716, 11.309], [6.5, 4.325, 5.379], [5.455, 8.856, 9.908], [9.336, 6.367, 14.794], [5.953, 2.95, 5.981], [1.341, 8.102, 9.26], [5.62, 9.56, 12.524], [3.918, 0.04, 8.567], [9.836, 7.763, 12.502], [9.422, 6.369, 13.188], [4.128, 8.933, 8.968], [9.634, 3.344, 5.51], [9.035, 6.769, 6.182], [1.346, 0.962, 8.372], [0.159, 3.943, 11.788], [6.178, 4.44, 11.735], [6.416, 5.857, 5.801], [0.082, 8.705, 10.156], [2.049, 9.017, 6.221], [6.283, 2.288, 10.202], [10.226, 0.905, 8.403], [7.259, 6.302, 10.005], [4.352, 7.884, 7.673], [3.193, 3.701, 6.33], [1.095, 6.51, 9.215], [6.858, 5.87, 11.519], [0.735, 9.336, 5.364], [2.814, 8.482, 9.856], [3.425, 5.685, 11.185], [9.304, 1.963, 7.569], [5.684, 2.897, 11.588], [8.743, 6.346, 7.754], [9.842, 10.011, 7.676], [1.711, 3.749, 12.057], [4.4, 3.028, 5.416], [7.883, 8.846, 11.024], [3.531, 5.275, 6.811], [4.924, 4.422, 9.299], [2.293, 4.16, 9.384], [7.236, 1.981, 5.665], [2.794, 10.474, 6.329], [9.833, 9.723, 6.076], [7.792, 6.409, 5.226], [10.451, 1.142, 11.513], [9.691, 10.338, 12.131], [3.943, 6.858, 6.437], [9.914, 1.109, 9.961], [7.516, 4.09, 8.849], [7.509, 2.851, 18.16], [2.828, 7.73, 5.623], [3.059, 2.506, 7.452], [2.815, 0.906, 7.681], [5.722, 1.992, 12.865], [2.229, 0.228, 19.952], [7.608, 0.068, 17.898], [5.287, 3.638, 16.332], [9.45, 8.142, 16.673], [0.458, 5.613, 23.302], [2.544, 3.469, 16.4], [0.423, 1.353, 19.628], [2.281, 9.378, 18.458], [2.208, 8.277, 22.197], [7.456, 5.614, 23.302], [2.192, 8.056, 20.086], [1.819, 6.086, 15.103], [7.458, 6.866, 21.718], [9.218, 8.055, 19.8], [9.207, 8.277, 22.2], [5.595, 0.241, 19.38], [7.455, 4.142, 21.914], [5.704, 3.026, 22.204], [0.456, 9.392, 21.914], [9.205, 4.466, 23.729], [7.458, 0.361, 23.308], [7.455, 1.615, 21.726], [5.773, 2.733, 20.066], [0.457, 0.36, 23.308], [5.711, 9.714, 23.729], [2.207, 4.464, 23.731], [4.01, 2.0, 16.368], [2.159, 2.75, 20.049], [7.459, 9.394, 21.91], [5.722, 5.51, 19.666], [4.032, 6.788, 19.531], [5.791, 0.946, 16.381], [5.702, 1.658, 23.68], [4.053, 8.351, 18.196], [2.205, 6.906, 23.669], [7.338, 6.791, 19.514], [5.706, 6.909, 23.671], [3.955, 5.613, 23.3], [5.808, 4.028, 18.282], [3.953, 4.14, 21.911], [9.205, 9.712, 23.732], [9.208, 1.656, 23.68], [0.524, 6.66, 19.596], [0.379, 2.824, 18.2], [5.601, 9.73, 17.503], [2.204, 1.654, 23.682], [9.138, 9.399, 18.248], [5.704, 4.468, 23.726], [3.948, 1.379, 19.696], [3.523, 4.25, 13.805], [5.724, 7.928, 20.148], [2.204, 3.023, 22.206], [0.456, 6.865, 21.716], [3.957, 6.866, 21.716], [2.209, 9.711, 23.727], [0.461, 10.353, 18.086], [9.209, 6.907, 23.674], [9.179, 0.291, 19.862], [9.248, 5.539, 19.839], [0.456, 1.613, 21.724], [3.539, 0.404, 17.705], [7.02, 8.103, 17.89], [9.205, 3.025, 22.205], [2.176, 3.968, 18.346], [3.954, 1.614, 21.724], [5.709, 8.277, 22.197], [2.123, 5.505, 19.728], [3.959, 0.361, 23.307], [3.961, 9.393, 21.913], [9.184, 2.776, 20.102], [7.417, 1.35, 19.556], [0.457, 4.14, 21.914], [0.404, 6.719, 16.275], [9.168, 4.06, 18.514], [5.667, 6.409, 15.216], [4.003, 2.877, 18.383], [7.046, 8.8, 14.742], [1.198, 7.717, 17.856], [0.285, 5.325, 17.723], [7.558, 5.427, 17.821], [2.445, 5.641, 12.998], [5.144, 7.986, 14.124], [4.06, 3.055, 11.176], [3.433, 7.27, 13.441], [4.681, 9.228, 15.589], [8.11, 5.772, 12.516], [0.079, 5.277, 12.803], [7.567, 7.183, 15.985], [3.867, 5.444, 17.91], [2.998, 2.213, 12.876], [1.496, 1.082, 11.867], [5.876, 0.38, 14.335], [3.922, 5.199, 15.726], [3.786, 1.223, 14.575]]}, "notes_on_the_results": {"known_limit": "Where our DFT code holds a lanthanide's 4f shell in the core, it uses pslibrary's PAW files with an added f projector. That projector was set by agreement with VASP, so a repeat in VASP isn't wholly independent. "}, "run_times": ["melt and quench of 2 cells with the learned potential PET-MAD, 64 runs (166 atoms): 2,627 to 6,850 s each on 4 vCPUs (AMD EPYC, Intel Xeon).", "r²SCAN relaxation in our DFT code, 128 runs (166 atoms): 137 to 1,995 s each on 16 vCPUs (AMD EPYC, Intel Xeon).", "HSE06 single point in our DFT code, 4 runs (166 atoms): 693 to 1,357 s each on 16 vCPUs (AMD EPYC, Intel Xeon)."]}